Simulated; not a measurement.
{"formula": "BaCu3Si2", "space_group": "C2/m", "property": "relaxed structure and formation energy", "method": {"name": "r²SCAN", "program": "dft", "known_error": "On alloys and other crystals with few anions or none in our tests, it missed measured formation enthalpies by 0.05 eV per atom and volumes by 1.5% on average. Its competing phases and elements may have used any of our builds. Put on one zero, their energies agreed within 0.13 meV per atom in nine of ten, but about one magnetic run in fifty ended in another state."}, "notes": ["A learned potential took the relaxation's first steps, and DFT finished it. No distortion of lower symmetry was looked for, except any that an order of spins or orbitals brings, so the crystal may be unstable against one.", "The hull is built from a list of measured and predicted phases of these elements, in the same method. Most of those were relaxed by a learned potential and then loosely by DFT, which in a few left the potential's cell as it was.", "In our tests the cohesive energies of 22 transition metals missed by 0.4 eV per atom on average, and a compound carries its elements' errors in proportion.", "The states at the Fermi level are averaged over about 0.1 eV.", "A label such as Cu1 counts that element's sites, in the structure's order.", "The formation energy is relative to bcc Ba, fcc Cu and diamond Si.", "Our list of phases has no other structure of this formula, so none was compared."], "structure": {"cell": {"a": 15.539, "b": 4.059, "c": 7.306, "beta": 111.98}, "sites": [["Ba", "4i", 0.1587, 0, 0.0729], ["Cu", "4i", 0.0235, 0, 0.3548], ["Cu", "4i", 0.3125, 0, 0.5519], ["Cu", "4i", 0.4162, 0, 0.3657], ["Si", "4i", 0.1723, 0, 0.6186], ["Si", "4i", 0.4773, 0, 0.8076]], "relaxed_in": "r²SCAN", "before_relaxation": {"source": "a calculated one from the Alexandria database", "space_group": "C2/m", "cell": {"a": 15.506, "b": 4.1, "c": 7.38, "beta": 111.91}, "sites": [["Ba", "4i", 0.1597, 0, 0.0749], ["Cu", "4i", 0.0236, 0, 0.3521], ["Cu", "4i", 0.3154, 0, 0.5566], ["Cu", "4i", 0.4145, 0, 0.3552], ["Si", "4i", 0.1718, 0, 0.6202], ["Si", "4i", 0.4786, 0, 0.8156]]}}, "values": {"formation_energy_eV_per_atom": -0.235, "energy_above_hull_meV_per_atom": 66, "cohesive_energy_eV_per_atom": 4.08, "band_gap_eV": 0.0, "states_at_fermi_level_per_eV_per_atom": 0.41, "unenhanced_sommerfeld_coefficient_mJ_per_K2_per_mol_of_atoms": 0.98, "density_g_per_cm3": 5.97, "volume_Å3_per_atom": 17.81, "magnetic_order": "none", "dimensions_of_bonding": 3, "is_polar": false, "nearest_neighbours_Å": {"Cu–Si": 2.35, "Ba–Si": 3.27}, "neighbours": {"Ba": "7 Si at 3.27 to 3.43 Å, 8 Cu at 3.30 to 3.77 Å and 4 Ba (2 at 3.95 and 2 at 4.06 Å) [1 more Si at 3.91 Å]", "Cu1": "3 Si (2 at 2.35 and 1 at 2.39 Å), 5 Cu (1 at 2.49, 2 at 2.65 and 2 at 2.78 Å) and 2 Ba at 3.34 and 3.45 Å [1 more Si at 3.12 Å]", "Cu2": "4 Si (1 at 2.40, 2 at 2.44 and 1 at 2.54 Å), 3 Cu (1 at 2.47 and 2 at 2.71 Å) and 3 Ba (2 at 3.30 and 1 at 3.42 Å) [2 more Cu at 3.13 Å]", "Cu3": "3 Si (1 at 2.43 and 2 at 2.48 Å), 6 Cu at 2.47 to 2.78 Å and 3 Ba (2 at 3.60 and 1 at 3.77 Å) [1 more Si at 3.01 Å]", "Si1": "6 Cu at 2.39 to 2.48 Å and 3 Ba (1 at 3.40 and 2 at 3.42 Å) [1 more Cu at 3.12 Å]", "Si2": "4 Cu (2 at 2.35, 1 at 2.43 and 1 at 2.54 Å), 1 Si at 2.63 Å and 4 Ba (2 at 3.27 and 2 at 3.43 Å) [1 more Cu at 3.01 Å]"}, "lowest_mixture_of_other_formulas": [{"formula": "BaCu9Si4", "space_group": "I4/mcm", "share_of_atoms": 0.467, "formation_energy_eV_per_atom": -0.218, "structure_is_from": "the Materials Project"}, {"formula": "Ba2CuSi3", "space_group": "Fddd", "share_of_atoms": 0.4, "formation_energy_eV_per_atom": -0.499, "structure_is_by_analogy": true}, {"formula": "Cu", "share_of_atoms": 0.133}], "energy_above_that_mixture_meV_per_atom": 66}, "notes_on_the_results": {"notes": ["The relaxed crystal is itself among the listed phases, one from Alexandria.", "No lower state came from starting with parallel or opposed spins."]}, "run_times": {"relaxation_and_ground_state": ["The learned potential PET-MAD, first guess at the structure, which DFT may not use (12 atoms): 17 s on 4 vCPUs (AMD EPYC).", "r²SCAN single point, 7 runs (12 atoms): from 13 s (48 k-points, spin-polarised) to 34 s (160 k-points, spin-polarised, light settings) on 4 vCPUs, summing to 2.6 min.", "r²SCAN single point, 4 runs (light settings): from 7 s (12 atoms, 240 k-points) to 29 s (24 atoms, 80 k-points, spin-polarised) on 16 vCPUs, summing to 69 s.", "r²SCAN single point (24 atoms, 120 k-points, spin-polarised, light settings): 4 s on one H100 GPU.", "r²SCAN relaxation (12 atoms, 200 k-points, 7 steps): 4 s on one H100 GPU.", "r²SCAN relaxation (12 atoms, 432 k-points, 4 steps): 13 s on 16 vCPUs (AMD EPYC).", "r²SCAN single point with band energies (12 atoms, 225 k-points, bands at 282 k-points): 23 s on 16 vCPUs (AMD EPYC).", "Together these used 40 vCPU-minutes and 8 s of an H100."]}}